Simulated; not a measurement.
{"formula": "Li3MnNbO6", "space_group": "C2", "property": "magnetic ground state among collinear orders", "method": {"name": "r²SCAN+U (U = 1.7 eV on Mn)", "program": "dft", "known_error": "On oxides and halides with a U in our tests, it told rightly whether a magnet has a net moment or is an antiferromagnet in 158 of 184, missed measured ordered moments by 0.3 μB on average, and gave an order to 10 of 11 that really have none. Its competing phases and elements may have used any of our builds. Put on one zero, their energies agreed within 0.13 meV per atom in nine of ten, but about one magnetic run in fifty ended in another state."}, "notes": ["The moments are spins alone, and a site's is that within a sphere whose radius is about 0.4 of its atom's shortest bond.", "In our tests on oxides, the gap in r²SCAN with a U missed measured ones by 0.5 eV on average, and was about as often too wide as too narrow."], "caution": "Some of these results are doubtful; see the notes after them.", "values": {"magnetic_order": "ferromagnetic", "kind_of_order_is_decided_in_this_method": false, "net_moment_μB_per_formula_unit": 3.0, "magnetisation_T": 0.32, "site_moments_μB": {"Mn": 2.61}, "list_of_orders": [{"order": "parallel spins", "energy_meV_per_magnetic_atom": 0}, {"order": "spins opposed in half of the Mn–Mn pairs at 5.09 Å and none at 5.10 Å", "energy_meV_per_magnetic_atom": 0.0}, {"order": "spins opposed in 1/4 of the Mn–Mn pairs at 5.09 Å and half at 5.10 Å", "energy_meV_per_magnetic_atom": 1.0}, {"order": "spins opposed in half of the Mn–Mn pairs at 5.09 Å and half at 5.10 Å", "energy_meV_per_magnetic_atom": 1.9}, {"order": "spins opposed in all of the Mn–Mn pairs at 5.09 Å and half at 5.10 Å", "energy_meV_per_magnetic_atom": 2.6}]}, "structure": {"cell": {"a": 5.088, "b": 8.849, "c": 5.085, "beta": 109.7}, "sites": [["Li", "2a", 0, 0, 0], ["Li", "2a", 0, 0.3031, 0], ["Li", "2a", 0, 0.6846, 0], ["Mn", "2b", 0, 0.8219, 0.5], ["Nb", "2b", 0, 0.4879, 0.5], ["O", "4c", 0.2015, 0.6586, 0.7395], ["O", "4c", 0.2253, 0.8414, 0.268], ["O", "4c", 0.2417, 0.4602, 0.268]], "relaxed_in": "r²SCAN+U (U = 1.7 eV on Mn)", "starting_structure": "a calculated one from the Open Quantum Materials Database"}, "ground_state": {"method": "r²SCAN+U", "program": "dft", "energy_above_hull_meV_per_atom": 54}, "notes_on_the_results": {"notes": ["By their coarse meshes of k-points, the list's energies can be several meV off.", "The magnetic order is undecided, since the lowest states are too close to rank with confidence. One of them has opposed spins and no net moment, and the values are for another.", "This is the lowest state found from eight collinear starts. The list's distances and energies, per Mn, are from rougher runs with fewer k-points, on the structure relaxed from parallel spins. With the full k-points, and relaxed only where that promised a gain, the best other state lies within 0.1 meV per Mn of it. The gap depends on the order: in r²SCAN+U and on the same k-points, another state, with opposed spins and no net moment, has a gap that is 0.21 eV wider. In the rougher runs, an opposed order at +2.1 meV per Mn has a gap in r²SCAN+U that is 0.30 eV wider than parallel spins'. The list leaves out further states, from +1.9 up."]}}